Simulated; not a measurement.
{"formula": "ScAlCO", "space_group": "P6_3mc", "property": "shifts of the vibrations at Γ with pressure", "method": {"name": "harmonic modes at Γ, from force constants by perturbation theory in r²SCAN, in cells with 2% less and more volume, with the shape and atoms relaxed", "program": "The DFT code, with our own scripts for the modes and their slopes", "known_error": "In our tests on 14 insulators without moments, half of 62 measured slopes, all under 10 cm⁻¹ per GPa, were met within 0.4, and nine in ten within 1.1."}, "notes": ["A Grüneisen parameter is −d ln ν/d ln V, and a slope is that times the frequency over the bulk modulus, both at zero pressure and 0 K.", "In our tests, two codes' Grüneisen parameters differed by up to 0.15 for lines above 170 cm⁻¹, and mostly by up to 0.4 for those from 90 to 150, and none under 90 was compared. For a line near 90 cm⁻¹ that pressure softens fast, they were −5.9 and −4.4.", "Polar modes are taken at their transverse frequencies.", "The remaining notes are on the crystal's structure and ground state.", "The gap in r²SCAN is typically 20 to 30% too narrow, by our tests."], "values": {"highest_mode_slope_cm-1_per_GPa": 5.1, "highest_mode_gruneisen_parameter": 1.14, "least_gruneisen_parameter_of_modes_from_50_cm-1": 0.4, "modes": [{"frequency_cm-1": 128, "symmetry": "E2", "allowed_in": "Raman", "gruneisen_parameter": 0.4, "slope_cm-1_per_GPa": 0.3, "kinetic_energy_and_motion": "Sc 68%, Al 16%"}, {"frequency_cm-1": 222, "symmetry": "E2", "allowed_in": "Raman", "gruneisen_parameter": 1.45, "slope_cm-1_per_GPa": 1.7, "kinetic_energy_and_motion": "Al 62%, Sc 18%; shifts AlO groups"}, {"frequency_cm-1": 238, "symmetry": "E1", "allowed_in": "Raman and infrared", "gruneisen_parameter": 1.8, "slope_cm-1_per_GPa": 2.3, "kinetic_energy_and_motion": "Sc 47%, Al 43%"}, {"frequency_cm-1": 289, "symmetry": "B1", "allowed_in": "neither Raman nor infrared", "gruneisen_parameter": 1.08, "slope_cm-1_per_GPa": 1.7, "kinetic_energy_and_motion": "Sc 78%"}, {"frequency_cm-1": 346, "symmetry": "E2", "allowed_in": "Raman", "gruneisen_parameter": 1.94, "slope_cm-1_per_GPa": 3.6, "kinetic_energy_and_motion": "O 84%; turns AlO groups"}, {"frequency_cm-1": 349, "symmetry": "E1", "allowed_in": "Raman and infrared", "gruneisen_parameter": 1.63, "slope_cm-1_per_GPa": 3.1, "kinetic_energy_and_motion": "O 83%; turns AlO groups"}, {"frequency_cm-1": 362, "symmetry": "B1", "allowed_in": "neither Raman nor infrared", "gruneisen_parameter": 0.98, "slope_cm-1_per_GPa": 1.9, "kinetic_energy_and_motion": "Al 55%, O 28%; shifts AlO groups"}, {"frequency_cm-1": 411, "symmetry": "A1", "allowed_in": "Raman and infrared", "gruneisen_parameter": 1.43, "slope_cm-1_per_GPa": 3.2, "kinetic_energy_and_motion": "Sc 52%, C 21%, O 19%"}, {"frequency_cm-1": 600, "symmetry": "E2", "allowed_in": "Raman", "gruneisen_parameter": 1.66, "slope_cm-1_per_GPa": 5.4, "kinetic_energy_and_motion": "C 77%, Al 22%; stretches Al–C"}, {"frequency_cm-1": 600, "symmetry": "E1", "allowed_in": "Raman and infrared", "gruneisen_parameter": 1.68, "slope_cm-1_per_GPa": 5.4, "kinetic_energy_and_motion": "C 77%, Al 21%; stretches Al–C"}, {"frequency_cm-1": 614, "symmetry": "A1", "allowed_in": "Raman and infrared", "gruneisen_parameter": 1.09, "slope_cm-1_per_GPa": 3.6, "kinetic_energy_and_motion": "Al 53%, C 44%"}, {"frequency_cm-1": 680, "symmetry": "B1", "allowed_in": "neither Raman nor infrared", "gruneisen_parameter": 1.04, "slope_cm-1_per_GPa": 3.8, "kinetic_energy_and_motion": "C 71%"}, {"frequency_cm-1": 694, "symmetry": "A1", "allowed_in": "Raman and infrared", "gruneisen_parameter": 1.34, "slope_cm-1_per_GPa": 5.0, "kinetic_energy_and_motion": "O 64%, C 23%; stretches Al–O"}, {"frequency_cm-1": 829, "symmetry": "B1", "allowed_in": "neither Raman nor infrared", "gruneisen_parameter": 1.14, "slope_cm-1_per_GPa": 5.1, "kinetic_energy_and_motion": "O 56%, Al 34%; stretches Al–O"}], "bulk_modulus_GPa": 185, "percent_change_of_axes_for_1_percent_of_volume": {"a": 0.35, "c": 0.3}}, "structure": {"cell": {"a": 3.245, "c": 10.177}, "sites": [["Sc", "2b", "1/3", "2/3", 0], ["Al", "2a", 0, 0, 0.2167], ["C", "2b", "1/3", "2/3", 0.6381], ["O", "2a", 0, 0, 0.3932]], "relaxed_in": "r²SCAN", "starting_structure": "a calculated one from the Materials Project"}, "ground_state": {"method": "r²SCAN", "program": "dft", "energy_above_hull_meV_per_atom": 0, "magnetic_order": "none"}, "notes_on_the_results": {"notes": ["A separate calculation of its harmonic spectrum, by frozen waves, found no imaginary mode at its own wavevectors."]}, "run_times": {"this_property": ["r²SCAN relaxation in a fixed cell, 3 runs (8 atoms, 576 k-points, 4 steps): 13 to 44 s each on 4 vCPUs (Intel Xeon), summing to 79 s.", "r²SCAN relaxation in a fixed cell, 2 runs (8 atoms, 576 k-points): 10 s (2 steps) and 11 s (1 step) on 4 vCPUs (AMD EPYC).", "r²SCAN DFPT Γ-point phonons with their ground state, 3 runs (8 atoms, 243 k-points): 12 to 14 s each on 16 vCPUs (AMD EPYC), summing to 39 s.", "Together these used 17 vCPU-minutes."]}}